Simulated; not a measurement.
{"formula": "C15H19BBr2Fe", "space_group": "P-1", "property": "Bader charges", "method": {"name": "r²SCAN+rVV10, with Bader's analysis of the density", "program": "our DFT code", "known_error": "In our tests on over 100 crystals, our DFT code's and VASP's mean charges of an element differed by 0.01 e in the median, and by about 0.3 e at most, in perchlorates, where our DFT code's match a calculation with all the electrons."}, "notes": ["Sites are numbered by element in the order of the structure's list, and are given only where an element's atoms differ by 0.05 e or more.", "A Bader charge is not an oxidation state: in a salt it's usually smaller, and in an alloy it also counts how the atoms share the space.", "Our own script averages the atoms' charges, and gives any maximum of the density on a bond between two like atoms of a non-metal or metalloid to those atoms.", "The remaining notes are on the crystal's structure and ground state.", "In a crystal of molecules, the gap in r²SCAN+rVV10 was typically 35 to 45% narrower than by G₀W₀ in our tests."], "structure": {"cell": {"a": 7.046, "b": 8.55, "c": 12.838, "alpha": 94.2, "beta": 91.65, "gamma": 106.12}, "sites": [["Fe", "2i", 0.0999, 0.1239, 0.2643], ["B", "2i", 0.1393, 0.6341, 0.7472], ["C", "2i", 0.0927, 0.0242, 0.6453], ["C", "2i", 0.0993, 0.8601, 0.6276], ["C", "2i", 0.1424, 0.0759, 0.7535], ["C", "2i", 0.1555, 0.8071, 0.7255], ["C", "2i", 0.179, 0.9434, 0.803], ["C", "2i", 0.2696, 0.2533, 0.0495], ["C", "2i", 0.2719, 0.8981, 0.1101], ["C", "2i", 0.3038, 0.2065, 0.1566], ["C", "2i", 0.3064, 0.0474, 0.1837], ["C", "2i", 0.3497, 0.0571, 0.2941], ["C", "2i", 0.3492, 0.3153, 0.2504], ["C", "2i", 0.3683, 0.9196, 0.3546], ["C", "2i", 0.3752, 0.2224, 0.3354], ["C", "2i", 0.374, 0.4947, 0.2569], ["C", "2i", 0.42, 0.2838, 0.4475], ["H", "2i", 0.0496, 0.0962, 0.5882], ["H", "2i", 0.065, 0.7844, 0.5545], ["H", "2i", 0.1444, 0.1937, 0.7912], ["H", "2i", 0.1583, 0.8922, 0.0492], ["H", "2i", 0.1793, 0.149, -0.0006], ["H", "2i", 0.2183, 0.9421, 0.8847], ["H", "2i", 0.1931, 0.3481, 0.0516], ["H", "2i", 0.2239, 0.7869, 0.1506], ["H", "2i", 0.2612, 0.8048, 0.3255], ["H", "2i", 0.2776, 0.5267, 0.199], ["H", "2i", 0.3455, 0.9423, 0.4374], ["H", "2i", 0.3417, 0.5403, 0.3341], ["H", "2i", 0.368, 0.3908, 0.4663], ["H", "2i", 0.35, 0.1907, 0.4989], ["H", "2i", 0.4074, 0.8947, 0.0713], ["H", "2i", 0.4095, 0.3003, 0.012], ["H", "2i", 0.4204, 0.6817, 0.5333], ["H", "2i", 0.4734, 0.4393, 0.7576], ["H", "2i", 0.516, 0.9029, 0.3482], ["Br", "2i", 0.0891, 0.4616, 0.6352], ["Br", "2i", 0.1699, 0.5698, 0.8865]], "relaxed_in": "r²SCAN+rVV10", "starting_structure": "a measured one from the Crystallography Open Database"}, "values": {"mean_charges_e": {"Fe": 0.83, "B": 1.87, "C": -0.14, "H": 0.03, "Br": -0.62}, "charges_of_unlike_sites_e": {"C1": -0.15, "C2": -0.16, "C3": -0.14, "C4": -0.89, "C5": -0.15, "C6": 0.0, "C7": 0.0, "C8": -0.12, "C9": -0.11, "C10": -0.11, "C11": -0.12, "C12": -0.01, "C13": -0.11, "C14": 0.0, "C15": 0.0, "H1": 0.07, "H2": 0.06, "H3": 0.08, "H4": 0.02, "H5": 0.01, "H6": 0.07, "H7": 0.03, "H8": 0.03, "H9": 0.02, "H10": 0.02, "H11": 0.02, "H12": 0.03, "H13": 0.03, "H14": 0.02, "H15": 0.02, "H16": 0.02, "H17": 0.02, "H18": 0.03, "H19": 0.04}, "mean_basin_volumes_Å3": {"Fe": 10.1, "B": 3.9, "C": 9.9, "H": 6.8, "Br": 37.3}}, "ground_state": {"method": "r²SCAN+rVV10", "program": "our DFT code", "energy_above_hull_meV_per_atom": 105, "magnetic_order": "none"}, "notes_on_the_results": {"notes": ["The remaining notes are on the crystal's structure and ground state.", "Its volume ends 6% smaller than in the measured structure from which it began. The calculation leaves out thermal and zero-point expansion."]}, "run_times": {"this_property": ["Our DFT code, r²SCAN+rVV10 single point with Bader charges (76 atoms, 64 k-points): 71 s on 16 vCPUs (Intel Xeon)."]}}